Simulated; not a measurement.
{"formula": "Tl2CuPaSe4", "space_group": "P2/m", "property": "spin–orbit splittings at the band edges", "method": {"name": "r²SCAN with spin–orbit coupling", "program": "dft", "known_error": "In our tests on 11 semiconductors with no atom heavier than tellurium, r²SCAN's split-off energies were typically 5% under the measured ones (in Carrier and Wei, arXiv:cond-mat/0403409), while its gaps are usually too narrow, and its spin splittings have had only one test against measurement (Sakano et al., arXiv:1205.3005)."}, "notes": ["The bands, and so the gap, were made self-consistent with spin–orbit coupling, with no atom moved.", "The remaining notes are on the crystal's structure and ground state.", "Few compounds of Pa have been made, so a missing competing phase is likelier than usual.", "r²SCAN+rVV10 puts Cu's and Ag's filled d levels too high, so such a compound's gap is typically 0.6 to 1.1 eV too narrow, and can close.", "With spin–orbit coupling a gap in r²SCAN+rVV10 is usually too narrow, so it needn't be nearer the real one than the gap without."], "values": {"r²SCAN_gap_without_the_coupling_eV": 0.17, "r²SCAN_gap_with_the_coupling_eV": 0.0}, "structure": {"cell": {"a": 6.371, "b": 4.196, "c": 8.175, "beta": 107.08}, "sites": [["Tl", "1a", 0, 0, 0], ["Tl", "1e", 0.5, 0.5, 0], ["Cu", "1f", 0, 0.5, 0.5], ["Pa", "1g", 0.5, 0, 0.5], ["Se", "2m", 0.242, 0, 0.7061], ["Se", "2n", 0.2457, 0.5, 0.3057]], "relaxed_in": "r²SCAN+rVV10", "starting_structure": "a calculated one from the Alexandria database"}, "ground_state": {"method": "r²SCAN+rVV10", "program": "dft", "energy_above_hull_meV_per_atom": 72, "magnetic_order": "none"}, "notes_on_the_results": {"notes": ["With the coupling any gap is under 0.05 eV in this functional, so there are no band edges to tell of.", "HSE06 with the coupling keeps a gap, of 0.69 eV.", "The remaining notes are on the crystal's structure and ground state.", "Spin–orbit coupling takes the ground state's density of states at the Fermi level from 0.00 to 0.07 per eV per atom."]}, "run_times": {"this_property": ["r²SCAN single point, 2 runs (8 atoms): 8 s (50 k-points) and 17 s (180 k-points) on 4 vCPUs (Intel Xeon).", "r²SCAN single point with band energies (8 atoms, 120 k-points, bands at 185 k-points): 10 s on 16 vCPUs (Intel Xeon).", "r²SCAN single point with band energies (8 atoms, 120 k-points, bands at 19 k-points): 16 s on 4 vCPUs (Intel Xeon).", "r²SCAN+SOC single point with band energies (8 atoms, 80 k-points, with a search for the band edges over many further k-points): 20 s on 16 vCPUs (Intel Xeon).", "Together these used 11 vCPU-minutes."]}}